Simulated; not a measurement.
{"formula": "Sc2SnS", "space_group": "R-3m", "property": "orbital make-up of the electronic states", "method": {"name": "r²SCAN, with Löwdin's projections of the states", "program": "our DFT code", "known_error": "In our tests on 61 crystals, our DFT code and VASP agreed within 0.05 eV on a centre and 1 point on a share nine times in ten, but another choice of orbitals often changes a share by 10 to 60% of itself, and typically moves a centre by 0.1 eV, or by 0.3 for an early metal's d and 0.7 for a metal's p."}, "notes": ["Our DFT code projects the states on free atoms' orbitals, made orthogonal by Löwdin's method, and our own script averages over energy, so counts and shares are approximate.", "A shell's centre is the mean energy of the middle 80% of its filled states, over all its element's atoms, and its marks are the means around their 10% and 90% points. Its count includes its share of the bonds, so a formally empty shell has one too.", "Energies are from the Fermi level, and states are counted down to −17 eV. A shell may have gaps between its marks, so its centre is a mean and needn't be a level. Weight in a distant band can pull a mark far out, and the centre too.", "Densities of states are of both spins, and are converged to about 5%, except beside narrow peaks and in dips. Those at the Fermi level are averaged over about 0.1 eV, so beside a steep edge they take in its tail.", "The rest of the states lies in shells that aren't named, such as most elements' outer s, or in no orbital, as between the atoms. Most metals' empty p shells aren't projected on, so their neighbours' counts and shares take in part of that weight.", "The d shell of Sc is wide enough to take in part of the neighbours' states, so its weight in the filled states and at the Fermi level can be too high.", "These states are calculated without spin–orbit coupling, which would split Sn 5p."], "structure": {"cell": {"a": 3.617, "c": 22.004}, "sites": [["Sc", "6c", 0, 0, 0.2336], ["Sn", "3a", 0, 0, 0], ["S", "3b", 0, 0, 0.5]], "relaxed_in": "r²SCAN", "starting_structure": "a calculated one from the Alexandria database"}, "values": {"filled_shells": {"Sc 3d": {"electrons_per_atom": 2.0, "centre_eV": -2.82, "lower_mark_eV": -7.8, "upper_mark_eV": -0.3}, "Sn 5s": {"electrons_per_atom": 1.5, "centre_eV": -7.76, "lower_mark_eV": -9.4, "upper_mark_eV": -5.2}, "Sn 5p": {"electrons_per_atom": 3.0, "centre_eV": -2.69, "lower_mark_eV": -5.6, "upper_mark_eV": -1.1}, "S 3p": {"electrons_per_atom": 4.7, "centre_eV": -5.79, "lower_mark_eV": -6.9, "upper_mark_eV": -4.7}}, "states_at_the_fermi_level_per_eV_per_atom": 0.6, "mean_states_per_eV_per_atom_in_ranges_from_the_fermi_level": {"−1.5 to 0 eV": 0.37, "−0.3 to 0 eV": 0.38, "0 to 0.3 eV": 0.87, "0 to 1.5 eV": 1.01}, "shares_at_the_fermi_level_percent": {"Sc 3d": 72, "Sn 5p": 18, "S 3p": 2, "Sn 5s": 1, "the rest": 7}, "states_at_the_fermi_level_per_eV_per_atom_of_its_element": {"Sc 3d": 0.86, "Sn 5s": 0.028, "Sn 5p": 0.44, "S 3p": 0.054}}, "ground_state": {"method": "r²SCAN", "program": "our DFT code", "energy_above_hull_meV_per_atom": 81, "magnetic_order": "none"}, "notes_on_the_results": {"notes": ["Within 1.5 eV of the Fermi level the density of states, per eV and atom and averaged over about 0.1 eV, is highest (1.80) at +1.35 eV. Within 1.5 eV of the Fermi level it is lowest (0.29) at the lower end of that range."]}, "run_times": {"this_property": ["Our DFT code, r²SCAN single point with density of states (4 atoms, 11×11×11 k-mesh, 21×21×21 k-mesh for the density of states): 7 s on 16 vCPUs (AMD EPYC)."]}}